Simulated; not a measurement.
{"formula": "La2Co2Cu", "space_group": "Immm", "property": "plasma frequency and Fermi velocity", "method": {"name": "r²SCAN", "program": "The DFT code and BoltzTraP2 26.3.1", "known_error": "In our tests on 28 metals, its plasma frequencies missed the measured ones by 13% in the median and were mostly too high, most of all in the magnets Fe and FeSn, at 1.7 and 2.6 times the measured."}, "notes": ["BoltzTraP2 interpolated the bands from 12871 irreducible k-points. The sums over the Fermi surface are at 300 K, without spin–orbit coupling. The plasma frequency is Drude's, unscreened. All electrons are taken to have one mean free path λ, which isn't calculated. Correlations that make electrons heavier are left out.", "These are the figures of the magnetic order that is given, and can change much with that order.", "The remaining notes are on the crystal's structure and ground state.", "r²SCAN puts the magnetic metals Cr, Fe and Co too low in energy beside many of their compounds, so one that has been made can seem unstable, most of all where that element is among its competing phases.", "r²SCAN can give a metal moments that are too large, or that the real one lacks, and can choose the wrong order."], "caution": "The crystal's structure or ground state is in some doubt; see the notes after the results.", "structure": {"cell": {"a": 4.6, "b": 4.805, "c": 9.018}, "sites": [["La", "4i", 0, 0, 0.3108], ["Co", "4g", 0, 0.2476, 0], ["Cu", "2b", 0, 0.5, 0.5]], "relaxed_in": "r²SCAN", "starting_structure": "a calculated one from the Alexandria database"}, "values": {"plasma_frequency_eV": 2.32, "rms_fermi_velocity_1e5_m_per_s": 2.91, "resistivity_times_mean_free_path_1e-16_ohm_m2": 29.8, "lowest_plasma_frequency_eV": 2.23, "highest_plasma_frequency_eV": 2.42, "resistivity_times_mean_free_path_along_best_axis_1e-16_ohm_m2": 29.3, "resistivity_times_mean_free_path_along_worst_axis_1e-16_ohm_m2": 30.5}, "ground_state": {"method": "r²SCAN", "program": "dft", "energy_above_hull_meV_per_atom": 89, "magnetic_order": "antiferromagnetic"}, "notes_on_the_results": {"notes": ["The plasma frequency is 2.42 eV along b, 2.30 along a and 2.23 along c, with a root mean square of 2.32. On their own k-mesh, these sums have 0.48 states per eV and atom at the Fermi level.", "The resistivity times λ is 29.3 × 10⁻¹⁶ Ω m² along b, 29.7 along a and 30.5 along c, with a harmonic mean of 29.8.", "The remaining notes are on the crystal's structure and ground state.", "The crystal's relaxation moved far from the starting structure.", "The crystal's relaxation began in space group C2/m with 5 atoms in the primitive cell, and ended within 0.03 Å of the higher symmetry of space group Immm.", "In its magnetic order, a distortion strains the crystal by up to 0.2%, which is averaged out in the structure that is given."]}, "run_times": {"this_property": ["r²SCAN single point with band energies, 43 runs (10 atoms, 480 k-points, spin-polarised): from 49 s (bands at 537 k-points) to 2.7 min (bands at 536 k-points) on 16 vCPUs, summing to 75 min.", "BoltzTraP2, band interpolation and Boltzmann transport, 3 runs (10 atoms): from 5 s (14 bands, 212 irreducible k-points) to 13 s (16 bands, 1,540 irreducible k-points) on 4 vCPUs (AMD EPYC), summing to 25 s.", "BoltzTraP2, band interpolation and Boltzmann transport, 2 runs (10 atoms, 16 bands): 38 s (4,370 irreducible k-points) and 8.2 min (12,871 irreducible k-points) on 32 vCPUs.", "Together these used 25 vCPU-hours."]}}